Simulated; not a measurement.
{"formula": "Ir2S3", "space_group": "Pbcn", "property": "self-trapping of a carrier as a small polaron", "of": {"carrier": "hole"}, "method": {"name": "r²SCAN supercell at one k-point, searched from several distortions in PBEsol, with the carrier's self-interaction avoided by taking its energy from an orbital of the distorted, neutral cell and its forces from a run with a twentieth of it", "program": "VASP 6.6.1, with our DFT code for the permittivities", "known_error": "In 34 cases in oxides and halides, of which only three were free holes, it agreed with measurement on whether a carrier traps itself."}, "notes": ["The values leave out spin–orbit coupling."], "caution": "Some of these results are doubtful; see the notes after them.", "values": {"trapping_energy_eV": 0.0}, "structure": {"cell": {"a": 8.502, "b": 6.027, "c": 6.167}, "sites": [["Ir", "8d", 0.1078, 0.2493, 0.0297], ["S", "4c", 0, 0.5452, 0.25], ["S", "8d", 0.1502, 0.1093, 0.391]], "relaxed_in": "r²SCAN", "starting_structure": "a calculated one from the Materials Project"}, "ground_state": {"method": "r²SCAN", "program": "our DFT code", "energy_above_hull_meV_per_atom": 0, "magnetic_order": "none"}, "notes_on_the_results": {"notes": ["The supercell has 80 atoms, and its images lie 12.1 Å apart. In that cell, at one mean-value k-point, away from Γ, VASP relaxed six starting distortions with PBEsol, in which none bound the hole, and then the likeliest of them with r²SCAN. In r²SCAN, at that k-point, the undistorted cell's highest filled orbital is 70% on Ir and 30% on S, counting only what lies within spheres about the atoms.", "No self-trapped hole was found. From the likeliest starting structure it spread too far to count as localised in both functionals, even when the forces that it exerts on the atoms were artificially increased. So the trapping energy is given as 0. A large polaron, wider than the cell, isn't ruled out.", "A starting distortion around a single atom was calculated for Ir and S. Much of the valence-band top lies on Ir.", "Another form of this crystal is 1 meV per atom lower, so this one may be unstable to a distortion that this supercell can't hold.", "The remaining notes are on the crystal's structure and ground state.", "At its size, the gap in r²SCAN is typically 20 to 40% too narrow, by our tests, and can be under half the real one."]}, "run_times": {"this_property": ["Our DFT code, r²SCAN single point (20 atoms, 36 k-points): 16 s on 4 vCPUs (AMD EPYC).", "Our DFT code, r²SCAN DFPT Γ-point phonons, permittivity and Born charges with their ground state (20 atoms, 72 k-points, further k-points of its own for the field's response): 2.4 min on 16 vCPUs (AMD EPYC)."]}}